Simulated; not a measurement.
{"formula": "Mg6AgSn", "space_group": "P-6m2", "property": "electric field gradients and quadrupole couplings", "method": {"name": "r²SCAN", "program": "dft", "known_error": "In our tests on 74 crystals, 83 quadrupole couplings of various elements lay typically 10% from the measured ones, and within 25% four times in five, though small ones can be far off."}, "notes": ["The gradients are for atoms at rest. Vzz is the tensor's principal value of largest size. A coupling is the size of eQVzz/h, for the isotope's tabulated quadrupole moment Q (Stone, IAEA, INDC(NDS)-0833, 2021). A site's number counts its element's sites in the structure's order.", "Spin–orbit coupling is left out, which can move the gradients at and beside Sn. In our tests it moved some heavy elements' by next to nothing, and Bi's in Bi₂Se₃ by over half."], "caution": "Some of these results are doubtful; see the notes after them.", "structure": {"cell": {"a": 6.21, "c": 5.038}, "sites": [["Mg", "3j", 0.5012, 0.4988, 0], ["Mg", "3k", 0.8377, 0.1623, 0.5], ["Ag", "1a", 0, 0, 0], ["Sn", "1d", "1/3", "2/3", 0.5]], "relaxed_in": "r²SCAN", "starting_structure": "a calculated one from the Alexandria database"}, "values": {"sites": {"Mg1": {"Vzz_1e21_V_per_m2": 0.51, "asymmetry": 0.77, "Vzz_axis": "along c", "isotope": "25Mg", "quadrupole_coupling_size_MHz": 2.44, "highest_NQR_line_MHz": 0.67}, "Mg2": {"Vzz_1e21_V_per_m2": 0.56, "asymmetry": 0.35, "Vzz_axis": "at right angles to c (towards a neighbouring Sn)", "isotope": "25Mg", "quadrupole_coupling_size_MHz": 2.68, "highest_NQR_line_MHz": 0.786}, "Ag": {"Vzz_1e21_V_per_m2": -0.6, "asymmetry": 0.0}, "Sn": {"Vzz_1e21_V_per_m2": 2.8, "asymmetry": 0.0}}}, "ground_state": {"method": "r²SCAN", "program": "dft", "energy_above_hull_meV_per_atom": 70, "magnetic_order": "none"}, "notes_on_the_results": {"notes": ["At Ag and Sn, a coarser mesh of k-points may change the gradient by up to a quarter, or by 0.04 × 10²¹ V/m² where it is small."]}, "run_times": {"this_property": ["r²SCAN single point with electric field gradients (8 atoms, 2,704 k-points): 9 s on 16 vCPUs (AMD EPYC).", "r²SCAN single point with electric field gradients (8 atoms, 1,300 k-points): 28 s on 4 vCPUs (Intel Xeon).", "Together these used 4.3 vCPU-minutes."]}}